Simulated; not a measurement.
{"formula": "Rb3CmAt6", "space_group": "C2", "property": "electric field gradients and quadrupole couplings", "method": {"name": "r²SCAN+rVV10", "program": "dft", "known_error": "In our tests on 74 crystals, none a known magnet or with a U, 83 quadrupole couplings lay typically 10% from the measured ones, but small ones can be far off, and in four salts with nearly degenerate d orbitals Fe's Mössbauer splittings were mostly 1.6 to 3 times too large."}, "notes": ["The gradients are for atoms at rest. Vzz is the tensor's principal value of largest size. A coupling is the size of eQVzz/h, for the isotope's tabulated quadrupole moment Q (Stone, IAEA, INDC(NDS)-0833, 2021). A site's number counts its element's sites in the structure's order.", "Spin–orbit coupling is left out, which can move the gradients at and beside Cm and At. In our tests it moved some heavy elements' by next to nothing, and Bi's in Bi₂Se₃ by over half.", "We haven't compared a gradient at At1, At2 and At3 with measurement, so the known error doesn't cover it.", "The gradients are those of the magnetic state, whose order, uneven filling of the orbitals or slight distortion can give a site a gradient or an asymmetry that the structure's symmetry forbids. Where it makes a site's atoms differ, the largest is given. An NQR line leaves out the hyperfine field of that order, which would split it.", "The remaining notes are on the crystal's structure and ground state.", "Nearly all the compounds of At and Cm from which the hull is built are copies of like elements' compounds, so a missing competing phase is likelier than usual.", "Spin–orbit coupling, left out unless a result names it, is strong in At. In our r²SCAN tests it raised four astatides' formation energies by 0.2 eV per At atom, lowered KAtF₄'s by as much, and narrowed the astatides' gaps by up to 0.9 eV.", "The gap in r²SCAN+rVV10 is typically 20 to 30% too narrow, by our tests.", "With spin–orbit coupling a gap in r²SCAN+rVV10 is usually too narrow, so it needn't be nearer the real one than the gap without.", "r²SCAN+rVV10 can choose the wrong magnetic order, or give one to a crystal that really has none."], "caution": "The crystal's structure or ground state is in some doubt; see the notes after the results.", "structure": {"cell": {"a": 9.01, "b": 15.253, "c": 8.5, "beta": 111.73}, "sites": [["Rb", "2a", 0, 0, 0], ["Rb", "2a", 0, 0.3287, 0], ["Rb", "2b", 0, 0.8493, 0.5], ["Cm", "2a", 0, 0.6635, 0], ["At", "4c", 0.2014, 0.6609, 0.7602], ["At", "4c", 0.2337, 0.8084, 0.2372], ["At", "4c", 0.2284, 0.5194, 0.2435]], "relaxed_in": "r²SCAN+rVV10", "starting_structure": "a guess, made by putting other elements into another crystal's structure, with its cell estimated from like compounds, by learned potentials and a fit to DFT's volumes"}, "values": {"sites": {"Rb1": {"Vzz_1e21_V_per_m2": 1.53, "asymmetry": 0.2, "Vzz_axis": "at 67° to its shortest bond (to At)", "isotope": "87Rb", "quadrupole_coupling_size_MHz": 4.93, "highest_NQR_line_MHz": 2.48}, "Rb2": {"Vzz_1e21_V_per_m2": 1.31, "asymmetry": 0.13, "Vzz_axis": "at 62° to its shortest bond (to At)", "isotope": "87Rb", "quadrupole_coupling_size_MHz": 4.22, "highest_NQR_line_MHz": 2.12}, "Rb3": {"Vzz_1e21_V_per_m2": 1.21, "asymmetry": 0.07, "Vzz_axis": "at 88° to its shortest bond (to At)", "isotope": "87Rb", "quadrupole_coupling_size_MHz": 3.91, "highest_NQR_line_MHz": 1.95}, "Cm": {"Vzz_1e21_V_per_m2": null}, "At1": {"Vzz_1e21_V_per_m2": 25.2, "asymmetry": 0.47}, "At2": {"Vzz_1e21_V_per_m2": 25.6, "asymmetry": 0.34}, "At3": {"Vzz_1e21_V_per_m2": 32.3, "asymmetry": 0.01}}}, "ground_state": {"method": "r²SCAN+rVV10", "program": "dft", "energy_above_hull_meV_per_atom": 62, "magnetic_order": "ferromagnetic", "kind_of_order_is_decided_in_this_method": false}, "notes_on_the_results": {"notes": ["In 10²¹ V/m², Vzz comes out as +4.03 (asymmetry 0.73) at Cm. That isn't given as a value, since the f shell may be partly filled, and this calculation can't be relied on for which of its orbitals are filled.", "The remaining notes are on the crystal's structure and ground state.", "Another structure of this formula, one built by analogy with a form of Rb₃SmI₆, in space group P2_1/c, lies 35 meV per atom below the crystal.", "The magnetic order is undecided, since the lowest states are too close to rank with confidence. The spins lie 8.5 Å or more apart and hardly couple, so they would be paramagnetic at all but the lowest temperatures.", "The gap depends on the order: in r²SCAN+rVV10 and on the same k-points, another state, with opposed spins and no net moment, has a gap that is 0.08 eV wider."]}, "run_times": {"this_property": ["r²SCAN+rVV10 single point with electric field gradients (10 atoms, 80 k-points, spin-polarised): 2.0 min on 16 vCPUs (Intel Xeon)."]}}